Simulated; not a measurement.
{"formula": "RbK2InCl4", "space_group": "P2/m", "property": "band gap", "method": {"name": "HSE06, without phonons or spin–orbit coupling, but for the values that name the coupling", "program": "dft"}, "notes": ["Coordinates of k are in the reciprocal axes of the conventional cell."], "structure": {"cell": {"a": 7.714, "b": 4.464, "c": 7.82, "beta": 109.2}, "sites": [["Rb", "1a", 0, 0, 0], ["K", "1f", 0, 0.5, 0.5], ["K", "1g", 0.5, 0, 0.5], ["In", "1e", 0.5, 0.5, 0], ["Cl", "2m", 0.2492, 0, 0.7394], ["Cl", "2n", 0.2574, 0.5, 0.2618]], "relaxed_in": "r²SCAN+rVV10", "starting_structure": "a calculated one from the Alexandria database"}, "values": {"band_gap_eV": 4.27, "gap_type": "indirect", "valence_top_at": "zone-boundary point k = (0.5, 0.5, 0)", "conduction_bottom_at": "zone-boundary point k = (0.5, 0, 0)", "least_direct_gap_eV": 4.37, "least_direct_gap_at": "zone-boundary point k = (0.5, 0, 0)", "band_gap_with_spin_orbit_eV": 4.25}, "ground_state": {"method": "r²SCAN+rVV10", "program": "dft", "energy_above_hull_meV_per_atom": 53, "band_gap_eV": 3.67, "magnetic_order": "none"}, "notes_on_the_results": {"notes": ["The gap with spin–orbit coupling is HSE06's, less the 0.02 eV that the coupling takes from the gap in r²SCAN on this structure."], "on_the_method": {"known_error": "In our tests on ten ionic halides to which it gave 4 to 6 eV, HSE06 was 1.1 to 2.6 eV narrower than the measured band gap."}}, "run_times": {"this_property": ["HSE06 single point with band energies (8 atoms, 30 k-points, bands at 9 k-points): 8 s on 16 vCPUs (AMD EPYC).", "r²SCAN single point, 2 runs (8 atoms): 9 s (36 k-points) and 15 s (144 k-points) on 4 vCPUs (Intel Xeon).", "r²SCAN single point with band energies, 2 runs (8 atoms, 36 k-points): 14 s (bands at 30 k-points) and 17 s (bands at 95 k-points) on 4 vCPUs (Intel Xeon).", "r²SCAN+SOC single point with band energies (8 atoms, 36 k-points, with a search for the band edges over many further k-points): 5 s on 16 vCPUs (AMD EPYC).", "Together these used 7.1 vCPU-minutes.", "Of these, the runs added for a study of the band edges with spin–orbit coupling (methods run: r²SCAN, r²SCAN+SOC) used 5.0 vCPU-minutes.", "A calculation may also rest on runs that weren't added for it."]}}